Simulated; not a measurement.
{"formula": "Ca8H2As4O", "space_group": "I4/mmm", "property": "effective masses", "method": {"name": "r²SCAN without spin–orbit coupling or phonons, as the bare bands' conductivity masses, averaged over each edge's carriers at 300 K", "program": "The DFT code and BoltzTraP2 26.3.1", "known_error": "In our tests against HSE06 with spin–orbit coupling, r²SCAN's mean masses were 8% off for the electrons of 12 semiconductors and 13% off for the holes of nine, which were mostly too light."}, "notes": ["A carrier's mass is the harmonic mean over directions.", "The distance to the next band is the least at one k-point, among the states within 0.1 eV of the edge.", "Coordinates of k are in the reciprocal axes of the conventional cell.", "The remaining notes are on the crystal's structure and ground state.", "The gap in r²SCAN is typically 20 to 30% too narrow, by our tests."], "values": {"electron_mass_mₑ": 0.91, "electron_masses_by_direction_mₑ": {"in the ab plane": 0.74, "along c": 1.6}, "electron_density_of_states_mass_mₑ": 1.5, "effective_density_of_conduction_states_at_300_K_per_cm3": 4.7e+19, "conduction_bottom_at": "zone-boundary point k = (0.5, 0.5, 0)", "distance_to_the_next_conduction_band_eV": 0.0, "hole_mass_mₑ": 0.68, "hole_masses_by_direction_mₑ": {"in the ab plane": 1.6, "along c": 0.32}, "hole_density_of_states_mass_mₑ": 1.4, "effective_density_of_valence_states_at_300_K_per_cm3": 4e+19, "valence_top_at": "zone-boundary point k = (0, 0, 1)", "distance_to_the_next_valence_band_eV": 0.12}, "structure": {"cell": {"a": 4.474, "c": 31.896}, "sites": [["Ca", "4c", 0, 0.5, 0], ["Ca", "4d", 0, 0.5, 0.25], ["Ca", "4e", 0, 0, 0.0842], ["Ca", "4e", 0, 0, 0.3417], ["H", "4e", 0, 0, 0.2724], ["As", "4e", 0, 0, 0.1789], ["As", "4e", 0, 0, 0.4336], ["O", "2a", 0, 0, 0]], "relaxed_in": "r²SCAN", "starting_structure": "a calculated one, made by putting other elements into a structure from the Materials Project or the Crystallography Open Database and relaxing it with the learned potential PET-OMat"}, "ground_state": {"method": "r²SCAN", "program": "dft", "energy_above_hull_meV_per_atom": 16, "magnetic_order": "none"}, "run_times": {"this_property": ["r²SCAN single point with band energies, 3 runs (15 atoms, 25 k-points): from 5 s (bands at 1 k-point) to 11 s (bands at 26 k-points) on 4 vCPUs (AMD EPYC), summing to 25 s.", "r²SCAN single point with band energies, 4 runs (15 atoms, 25 k-points): from 16 s (bands at 103 k-points) to 35 s (bands at 320 k-points) on 16 vCPUs (Intel Xeon), summing to 1.7 min.", "BoltzTraP2, band interpolation and Boltzmann transport (15 atoms, 7 bands, 230 irreducible k-points): 19 s on 4 vCPUs (AMD EPYC).", "Together these used 30 vCPU-minutes."]}}